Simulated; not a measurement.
{"formula": "Pb7O4(BO3)Br3", "space_group": "C2/c", "property": "relaxed structure and ground state", "method": {"name": "r²SCAN", "program": "dft", "spin_orbit_shift_from": {"band gap": "r²SCAN+SOC", "formation energy": "r²SCAN+SOC"}, "in_general": "The crystal is relaxed with density functional theory in a plane-wave PAW code, using r²SCAN, a meta-GGA functional, with spin. DFT starts from a learned potential's guess (PET-MAD or PET-OMat) where that lies near the starting structure, and from the starting structure too where the guess goes far. A few collinear magnetic orders are tried wherever a moment survives, and the relaxation keeps the starting symmetry unless such an order lowers it. All this is at 0 K, for perfectly ordered crystals, without zero-point energy, spin–orbit coupling, a Hubbard U or long-range dispersion forces.", "caveats": ["The edges weren't searched for, so the gap with spin–orbit coupling may be narrower."]}, "structure": {"cell": {"a": 16.476, "b": 8.943, "c": 21.545, "beta": 98.27}, "sites": [["Pb", "8f", 0.0316, 0.1526, 0.9477], ["Pb", "8f", 0.0387, 0.2394, 0.1138], ["Pb", "8f", 0.1109, 0.461, 0.5147], ["Pb", "8f", 0.115, 0.368, 0.6816], ["Pb", "8f", 0.1424, 0.2312, 0.283], ["Pb", "8f", 0.1885, 0.0654, 0.5773], ["Pb", "8f", 0.2315, 0.1677, 0.8543], ["B", "8f", 0.2173, 0.0039, 0.7143], ["O", "8f", 0.0155, 0.3468, 0.0187], ["O", "8f", 0.065, 0.0445, 0.0496], ["O", "8f", 0.1019, 0.2614, 0.5884], ["O", "8f", 0.1424, 0.4222, 0.1234], ["O", "8f", 0.1901, 0.1066, 0.1717], ["O", "8f", 0.2289, 0.031, 0.2776], ["O", "8f", 0.2317, 0.1463, 0.6945], ["Br", "4c", 0.25, 0.25, 0], ["Br", "4e", 0, 0.9641, 0.25], ["Br", "8f", 0.0737, 0.4627, 0.8491], ["Br", "8f", 0.1694, 0.1397, 0.4152]], "relaxed_in": "r²SCAN", "starting_structure": "a measured one from the Crystallography Open Database", "before_relaxation": {"space_group": "C2/c", "cell": {"a": 16.197, "b": 8.928, "c": 21.278, "beta": 97.88}, "sites": [["Pb", "8f", 0.0327, 0.1523, 0.9465], ["Pb", "8f", 0.0384, 0.2387, 0.1143], ["Pb", "8f", 0.1122, 0.4602, 0.5144], ["Pb", "8f", 0.1144, 0.3654, 0.6833], ["Pb", "8f", 0.1393, 0.2347, 0.2827], ["Pb", "8f", 0.1901, 0.0647, 0.5756], ["Pb", "8f", 0.2295, 0.1655, 0.8533], ["B", "8f", 0.2165, 0.0036, 0.716], ["O", "8f", 0.0158, 0.3455, 0.0181], ["O", "8f", 0.066, 0.0442, 0.0491], ["O", "8f", 0.1024, 0.2611, 0.5892], ["O", "8f", 0.1428, 0.4212, 0.1253], ["O", "8f", 0.1899, 0.1037, 0.1706], ["O", "8f", 0.2286, 0.0388, 0.279], ["O", "8f", 0.2336, 0.1463, 0.6986], ["Br", "4c", 0.25, 0.25, 0], ["Br", "4e", 0, 0.9516, 0.25], ["Br", "8f", 0.0765, 0.4611, 0.8505], ["Br", "8f", 0.1693, 0.1418, 0.417]]}}, "values": {"volume_Å3_per_atom": 21.82, "density_g_per_cm3": 7.67, "formation_energy_eV_per_atom": -1.462, "cohesive_energy_eV_per_atom": 4.23, "band_gap_eV": 2.31, "least_direct_gap_eV": 2.35, "formation_energy_with_spin_orbit_eV_per_atom": -1.356, "band_gap_with_spin_orbit_eV": 2.13, "magnetic_order": "none"}, "measured": ["Measured at an unlisted temperature: a = 16.197 Å, b = 8.928 Å, c = 21.278 Å and β = 97.88° (Dong et al., Inorganic Chemistry, 2013; COD 4336254). The relaxed volume is 3.1% larger. In the measured cell, the relaxed fractional coordinates put every atom within 0.12 Å of its measured place."], "notes_on_the_results": {"notes": ["Relaxed Pb₇O₄(BO₃)Br₃: space group C2/c, 72 atoms in the primitive cell, 21.82 Å³ per atom, 7.67 g/cm³", "Neighbours: Pb1 has 4 O at 2.35 to 2.43 Å, 3 Br (1 at 3.60, 1 at 3.62 and 1 at 3.72 Å) and 7 Pb at 3.65 to 3.92 Å [1 more Br at 4.34 Å]. Pb2 has 4 O (3 at 2.25 to 2.35 and 1 at 2.88 Å), 3 Br (1 at 3.41, 1 at 3.51 and 1 at 3.95 Å) and 9 Pb at 3.65 to 3.97 Å [1 more Br at 4.54 Å]. Pb3 has 4 O (2 at 2.34, 1 at 2.41 and 1 at 2.55 Å) and 2 Br at 3.50 and 3.60 Å [2 more Br at 3.79 to 3.82 Å]. Pb4 has 4 O (1 at 2.21, 1 at 2.34 and 2 at 2.75 Å, the nearest two 82° apart), 3 Br (1 at 3.20, 1 at 3.86 and 1 at 3.92 Å) and 5 Pb at 3.68 to 3.94 Å [1 more Br at 4.37 Å]. Pb5 has 3 O (1 at 2.30, 1 at 2.33 and 1 at 2.85 Å, the nearest two 81° apart) and 3 Br (1 at 2.94, 1 at 3.35 and 1 at 3.36 Å). Pb6 has 4 O at 2.26 to 2.62 Å and 3 Br (1 at 3.50 and 2 at 3.52 Å) [1 more Br at 4.11 Å]. Pb7 has 3 O (1 at 2.21, 1 at 2.42 and 1 at 2.50 Å) and 3 Br (1 at 3.20, 1 at 3.27 and 1 at 3.69 Å) [1 more O at 3.45 Å]. B has 3 O (1 at 1.37, 1 at 1.38 and 1 at 1.39 Å). O1, O2 and O3 have 4 Pb at 2.21 to 2.43 Å. O4 has 4 Pb at 2.21 to 2.55 Å. O5 has 1 B at 1.38 Å and 4 Pb at 2.50 to 2.88 Å. O6 has 1 B at 1.39 Å and 3 Pb (1 at 2.30, 1 at 2.42 and 1 at 2.75 Å). O7 has 1 B at 1.37 Å and 3 Pb (1 at 2.33, 1 at 2.62 and 1 at 2.75 Å). Br1 has 8 Pb (2 at 3.20, 4 at 3.50 and 2 at 3.72 Å). Br2 has 6 Pb (2 at 3.35, 2 at 3.92 and 2 at 3.95 Å, the nearest two 89° apart). Br3 has 6 Pb at 3.20 to 3.69 Å. Br4 has 6 Pb at 2.94 to 3.60 Å. The shortest Pb–B distance is 2.94 Å.", "Formation energy: −1.462 eV per atom, from fcc Pb (space group Fm-3m), α-rhombohedral B (space group R-3m), O₂ molecules and solid Br₂ (space group Cmce).", "Magnetism: no moments survive from a start with parallel spins.", "Band gap (r²SCAN): 2.31 eV, indirect, from a point near k = (0.13, 0.4, 0) to Γ. At their nearest, the two edges' k-points lie 0.29 Å⁻¹ apart. The least direct gap is 2.35 eV, at Γ. Here k is in the reciprocal axes of the conventional cell.", "Band gap in r²SCAN, with spin–orbit coupling: 2.13 eV, against 2.31 eV without it. The edges weren't searched for, so the gap with it may be narrower. With it the least direct gap is 2.17 eV.", "In r²SCAN the coupling raises the formation energy by 0.106 eV per atom, to −1.356."]}, "run_times": {"this_calculation": ["The learned potential PET-MAD, first guess at the structure, which DFT may not use (72 atoms): 17 s on 4 vCPUs (AMD EPYC).", "r²SCAN single point, 2 runs (72 atoms, 9 k-points): 22 s and 28 s (spin-polarised) on 16 vCPUs.", "r²SCAN relaxation, 2 runs (72 atoms): 48 s (30 k-points, 2 steps) and 90 s (9 k-points, 10 steps) on 16 vCPUs.", "r²SCAN single point with band energies, 2 runs (72 atoms, 9 k-points): 27 s (bands at 13 k-points) and 50 s (bands at 32 k-points) on 16 vCPUs (AMD EPYC).", "r²SCAN+SOC single point with band energies (72 atoms, 9 k-points, bands at 12 k-points): 2.2 min on 16 vCPUs (AMD EPYC).", "Together these used 1.8 vCPU-hours."]}}